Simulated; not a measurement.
{"formula": "MnS", "space_group": "F-43m", "property": "the electronic and static permittivities, Born charges and optical vibrations at Γ", "method": {"name": "the dielectric response, starting from the crystal as relaxed in HSE06", "program": "our DFT code", "run_in": "HSE06", "as_run": ["Our DFT code calculated the response to a field and the vibrations at Γ by perturbation theory in HSE06, for the relaxed crystal, in its magnetic order and averaged over that order's domains. The force constants come from a coarser k-mesh than usual, on which soft polar vibrations come out too soft."], "by_quantity": ["birefringence: HSE06, of the electrons alone, at long wavelengths; in size", "refractive index: HSE06, of the electrons alone, at long wavelengths"], "in_general": "Perturbation theory gives the electronic permittivity and, except in most magnets, the Born charges. Where it can't take the ground state's functional, another stands in. Harmonic vibrations give the ions' part. Against measurements, r²SCAN's electronic permittivity was typically 5% off (HSE06's 2%), at worst 31% high or 66% low, and the top frequency 3%. Across 120 crystals, r²SCAN's static permittivity was typically 4% off below 20, and 21% above. Our DFT code gives the electrons' response and force constants. A repeat uses VASP. Our own scripts take slopes where runs give only forces or Berry phases, impose symmetry and sum rules, find the modes, and apply Gonze and Lee's formulas."}, "caution": "Some of these results are doubtful; see the notes after them.", "structure": {"cell": {"a": 5.616}, "sites": [["Mn", "4a", 0, 0, 0], ["S", "4c", 0.25, 0.25, 0.25]], "relaxed_in": "HSE06", "starting_structure": "a measured one from the Crystallography Open Database"}, "values": {"electronic_permittivity": 4.92, "static_permittivity": 7.5, "refractive_index": 2.217, "birefringence": 0, "lowest_optical_vibration_at_Γ_in_cm⁻¹": 279, "highest_vibration_at_Γ_without_the_longitudinal_shift_in_cm⁻¹": 279, "highest_vibration_at_Γ_with_the_longitudinal_shift_in_cm⁻¹": 345}, "notes_on_the_results": {"notes": ["Our DFT code calculated the response to a field and the vibrations at Γ by perturbation theory in HSE06, for the relaxed crystal, in its magnetic order and averaged over that order's domains. The force constants come from a coarser k-mesh than usual, on which soft polar vibrations come out too soft.", "Electronic permittivity ε∞, with the ions held: 4.92. Well below the gap and above the vibrations, the mean gives a refractive index of 2.217.", "Born charges in e, as means over directions: Mn +1.93, S −1.93.", "Static permittivity, with the ions free and the cell held: 7.53. The ions' part comes from the vibration at 279 cm⁻¹, whose kinetic energy is 63% S and 37% Mn.", "Optical vibrations at Γ, without the longitudinal shift, in cm⁻¹: 279* (×3). Those marked * are infrared-active. With the field that a long polar wave brings, the highest frequency in any direction is 345 cm⁻¹."]}, "run_times": {"this_calculation": ["Our DFT code, HSE06 DFPT Γ-point phonons with their ground state (8 atoms, 3×3×3 k-mesh, spin-polarised): 5.6 min on 16 vCPUs (Intel Xeon).", "Our DFT code, HSE06 single point (8 atoms, 32 k-points, spin-polarised): 37 s on 16 vCPUs (Intel Xeon).", "Our DFT code, HSE06 DFPT permittivity and Born charges with their ground state, 2 runs (8 atoms, spin-polarised): 6.7 min (32 k-points) and 11 min (5×5×5 k-mesh) on 32 vCPUs (Intel Xeon).", "Together these used 11 vCPU-hours."]}}